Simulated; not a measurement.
{"series": "Reduction of As(V) with only water's ligands, at a net charge of q, to As(III), with a proton for each electron", "what_changes": "the net charge q, by protons", "about": "These values are gathered from the members' own records, and the series may have further members that aren't given here. A pair of members is compared in the methods that have both. The methods disagree on it if two put it in opposite orders, each by more than any stated margin, and it's otherwise too close to tell if one is within that margin. Signs are counted likewise. A percentage is null where the mean size is within the margin. Agreement between methods doesn't show that they're right.", "quantities": [{"quantity": "standard potential against the hydrogen electrode, in V, with 12 outer waters", "methods_and_checks": ["Single points in def2-TZVPD and SMD water, with any CCSD(T) in a local approximation (DLPNO) and near its basis limit, on B3LYP-D4's structures and vibrations of the lowest forms that a learned potential proposed, at 25 °C. Any CCSD(T) has ωB97M-V's outer waters. All methods share their arrangements, which scatter by about 6 kJ/mol a solute, so small differences between members may be chance. Against 76 potentials that were measured, or follow from measured constants, ωB97M-V's values with 12 outer waters were 0.20 V off on average (34% of their mean size), with a mean error of +0.12. The other methods' average misses were: PBE0-D3(BJ) 0.19, r²SCAN-D4 0.31, CCSD(T) 0.08 (on 12). Between like-charged cases that differ only in the ion or the ligand, the 104 changes were off by 35% of their measured mean size, and 96% of the 83 of 0.2 V or more had the right sign. Within one oxidation state, the 46 changes were off by 14% of their measured mean size, and 100% of the 35 of 0.2 V or more had the right sign. The check of ωB97M-V, whose marks were 0.3 V, 50% and 85%, was passed."], "members": [{"member": "q = 0", "note": "[AsO(OH)₃] + 2 H⁺ + 2 e⁻ ⇌ [As(OH)₃] + H₂O. Its record lists a doubt.", "ωB97M-V": 0.44, "PBE0-D3(BJ)": 0.42, "r²SCAN-D4": 0.35, "CCSD(T)": 0.46}, {"member": "q = −1", "note": "[AsO₂(OH)₂]⁻ + 2 H⁺ + 2 e⁻ ⇌ [AsO(OH)₂]⁻ + H₂O.", "ωB97M-V": 0.28, "PBE0-D3(BJ)": 0.27, "r²SCAN-D4": 0.21, "CCSD(T)": 0.3}, {"member": "q = −2", "note": "[AsO₃(OH)]²⁻ + 2 H⁺ + 2 e⁻ ⇌ [AsO₂(OH)]²⁻ + H₂O.", "ωB97M-V": 0.1, "PBE0-D3(BJ)": 0.12, "r²SCAN-D4": 0.06, "CCSD(T)": 0.16}], "agreement": {"margin": 0.05, "all methods": {"on_each_member's_sign": {"agree": 3, "disagree": 0}, "on_each_pair's_order": {"agree": 3, "disagree": 0}}, "PBE0-D3(BJ) against ωB97M-V": {"on_each_member's_sign": {"agree": 3, "disagree": 0}, "on_each_pair's_order": {"agree": 3, "disagree": 0}, "mean_difference": -0.00333, "mean_absolute_difference_as_percent_of_the_mean_size": 6.1, "mean_absolute_difference_in_changes_between_members_as_percent_of_their_mean_size": 11.8}, "r²SCAN-D4 against ωB97M-V": {"on_each_member's_sign": {"agree": 3, "disagree": 0}, "on_each_pair's_order": {"agree": 3, "disagree": 0}, "mean_difference": -0.0667, "mean_absolute_difference_as_percent_of_the_mean_size": 24.4, "mean_absolute_difference_in_changes_between_members_as_percent_of_their_mean_size": 14.7}, "CCSD(T) against ωB97M-V": {"on_each_member's_sign": {"agree": 3, "disagree": 0}, "on_each_pair's_order": {"agree": 3, "disagree": 0}, "mean_difference": 0.0333, "mean_absolute_difference_as_percent_of_the_mean_size": 12.2, "mean_absolute_difference_in_changes_between_members_as_percent_of_their_mean_size": 11.8}}}, {"quantity": "standard potential against the hydrogen electrode, in V, with no outer waters", "methods_and_checks": ["Single points in def2-TZVPD and SMD water, with any CCSD(T) in a local approximation (DLPNO) and near its basis limit, on B3LYP-D4's structures and vibrations of the lowest forms that a learned potential proposed, at 25 °C. Each species' form was chosen by ωB97M-V, allowing for outer waters, and so needn't be its lowest without them, or in another method. Against 76 potentials that were measured, or follow from measured constants, ωB97M-V's values with no outer waters were 0.47 V off on average (83% of their mean size), with a mean error of +0.43. The other methods' average misses were: PBE0-D3(BJ) 0.36, r²SCAN-D4 0.27, LC-ωPBE-D3(BJ) 0.44, CCSD(T) 0.29 (on 12). Between like-charged cases that differ only in the ion or the ligand, the 104 changes were off by 29% of their measured mean size, and 99% of the 83 of 0.2 V or more had the right sign. Within one oxidation state, the 46 changes were off by 18% of their measured mean size, and 100% of the 35 of 0.2 V or more had the right sign. The check of ωB97M-V, whose marks were 0.3 V, 50% and 85%, was missed."], "members": [{"member": "q = 0", "note": "[AsO(OH)₃] + 2 H⁺ + 2 e⁻ ⇌ [As(OH)₃] + H₂O. Its record lists a doubt.", "ωB97M-V": 0.65, "PBE0-D3(BJ)": 0.62, "r²SCAN-D4": 0.55, "LC-ωPBE-D3(BJ)": 0.57, "CCSD(T)": 0.67}, {"member": "q = −1", "note": "[AsO₂(OH)₂]⁻ + 2 H⁺ + 2 e⁻ ⇌ [AsO(OH)₂]⁻ + H₂O.", "ωB97M-V": 0.35, "PBE0-D3(BJ)": 0.33, "r²SCAN-D4": 0.25, "LC-ωPBE-D3(BJ)": 0.27, "CCSD(T)": 0.37}, {"member": "q = −2", "note": "[AsO₃(OH)]²⁻ + 2 H⁺ + 2 e⁻ ⇌ [AsO₂(OH)]²⁻ + H₂O.", "ωB97M-V": 0.05, "PBE0-D3(BJ)": 0.04, "r²SCAN-D4": -0.02, "LC-ωPBE-D3(BJ)": -0.03, "CCSD(T)": 0.12}], "agreement": {"margin": 0.05, "all methods": {"on_each_member's_sign": {"agree": 2, "disagree": 0, "too_close_to_tell": 1}, "on_each_pair's_order": {"agree": 3, "disagree": 0}}, "PBE0-D3(BJ) against ωB97M-V": {"on_each_member's_sign": {"agree": 2, "disagree": 0, "too_close_to_tell": 1}, "on_each_pair's_order": {"agree": 3, "disagree": 0}, "mean_difference": -0.02, "mean_absolute_difference_as_percent_of_the_mean_size": 5.7, "mean_absolute_difference_in_changes_between_members_as_percent_of_their_mean_size": 3.3}, "r²SCAN-D4 against ωB97M-V": {"on_each_member's_sign": {"agree": 2, "disagree": 0, "too_close_to_tell": 1}, "on_each_pair's_order": {"agree": 3, "disagree": 0}, "mean_difference": -0.09, "mean_absolute_difference_as_percent_of_the_mean_size": 25.7, "mean_absolute_difference_in_changes_between_members_as_percent_of_their_mean_size": 5.0}, "LC-ωPBE-D3(BJ) against ωB97M-V": {"on_each_member's_sign": {"agree": 2, "disagree": 0, "too_close_to_tell": 1}, "on_each_pair's_order": {"agree": 3, "disagree": 0}, "mean_difference": -0.08, "mean_absolute_difference_as_percent_of_the_mean_size": 22.9, "mean_absolute_difference_in_changes_between_members_as_percent_of_their_mean_size": 0.0}, "CCSD(T) against ωB97M-V": {"on_each_member's_sign": {"agree": 2, "disagree": 0, "too_close_to_tell": 1}, "on_each_pair's_order": {"agree": 3, "disagree": 0}, "mean_difference": 0.0367, "mean_absolute_difference_as_percent_of_the_mean_size": 10.5, "mean_absolute_difference_in_changes_between_members_as_percent_of_their_mean_size": 8.3}}}]}